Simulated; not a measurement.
{"formula": "CuAlGeTe4", "space_group": "I-4", "property": "large polarons", "method": {"name": "r²SCAN+rVV10, by Fröhlich's model and Feynman's solution of it, from the band masses, the Born charges and the vibrations at Γ, with the response to a field in r²SCAN", "program": "dft", "known_error": "In our tests on six simple semiconductors and halides, the electrons' coupling lay within 20% of the value that follows from measurements in five (listed by Devreese, arXiv:cond-mat/0004497) and was half of it in CuCl (whose measured phonon we took from memory), and holes, edges of d or f bands and compounds of Pb, Bi or Po weren't tested."}, "notes": ["Spin–orbit coupling is left out. Where an edge is made of the levels of Te, other than s levels, it can change that carrier's mass severalfold, and the other values change with the mass.", "Masses are in electron masses, at the polar phonons' energy from each band edge, and α is the Fröhlich coupling. The model leaves out short-range forces, which can trap a carrier whatever its α.", "Here k is in the reciprocal vectors of the cell that is given.", "The remaining notes are on the crystal's structure and ground state.", "r²SCAN+rVV10 puts Cu's and Ag's filled d levels too high, so such a compound's gap is typically 0.6 to 1.1 eV too narrow, and can close.", "With spin–orbit coupling a gap in r²SCAN+rVV10 is usually too narrow, so it needn't be nearer the real one than the gap without."], "caution": "Some of these results are doubtful; see the notes after them.", "structure": {"cell": {"a": 5.917, "c": 11.634}, "sites": [["Cu", "2a", 0, 0, 0], ["Al", "2c", 0, 0.5, 0.25], ["Ge", "2b", 0, 0, 0.5], ["Te", "8g", 0.2287, 0.2659, 0.8679]], "relaxed_in": "r²SCAN+rVV10", "starting_structure": "a calculated one, made by putting other elements into a structure from the Materials Project or the Crystallography Open Database and relaxing it with the learned potential PET-OMat"}, "values": {"electron_frohlich_coupling": 0.172, "electron_polaron_binding_meV": 4.2, "electron_polaron_mass_m_e": 0.4, "hole_frohlich_coupling": 0.174, "hole_polaron_binding_meV": 4.3, "hole_polaron_mass_m_e": 0.36, "mean_longitudinal_polar_phonon_meV": 24}, "ground_state": {"method": "r²SCAN+rVV10", "program": "dft", "energy_above_hull_meV_per_atom": 0, "magnetic_order": "none"}, "notes_on_the_results": {"notes": ["ε∞ is 11.94 and ε₀ is 13.8, and 1/ε∞ − 1/ε₀, as a mean over directions, is 0.0113. The longitudinal polar modes that screen most lie between 10 and 40 meV. One mean stands for them only roughly.", "Electrons, at the zone-boundary point k = (0, 0, 1): the conductivity mass is 0.39, and α uses ⟨√m⟩² = 0.40. Summed over the polar modes, α is 0.17, and with a mean phonon of 24 meV the length √(ħ/2mω) is 19.9 Å. The polaron is bound by 4.2 meV, and its mass is 0.40.", "Holes, at Γ: the conductivity mass is 0.35, and α uses ⟨√m⟩² = 0.40, over 2 bands. Summed over the polar modes, α is 0.17, and with a mean phonon of 24 meV the length √(ħ/2mω) is 19.9 Å. The polaron is bound by 4.3 meV, and its mass is 0.36. By direction and band, the masses run from about 0.096 to 2.3 or more, so one mass stands for them only roughly.", "With so narrow a calculated gap, ε∞ and a light band's mass can be far off, and the polarons' values with them.", "Spin–orbit coupling more than halves the gap in r²SCAN+rVV10, so these values, which leave it out, may be far off."]}, "run_times": {"this_property": ["r²SCAN+rVV10 finite-difference Γ-point phonons with their ground state (7 atoms, 128 k-points): 49 s on 16 vCPUs (AMD EPYC).", "r²SCAN DFPT permittivity and Born charges with their ground state (7 atoms, 128 k-points, 432-point k-mesh for the density and further k-points of its own for the field's response): 2.3 min on 4 vCPUs (AMD EPYC 9R45).", "r²SCAN+rVV10 single point with band energies, 2 runs (7 atoms, 128 k-points, bands at 49 k-points): 19 to 20 s each on 4 vCPUs (AMD EPYC).", "Together these used 25 vCPU-minutes."]}}